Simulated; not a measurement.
{"formula": "Sr3WO6", "space_group": "P2_1/c", "property": "band gap under pressure", "method": {"name": "r²SCAN, from cells of slightly less and more volume with the shape and atoms relaxed, at 0 K", "program": "dft", "known_error": "In our tests of r²SCAN on nine mostly stiff crystals without moments, the gap's dE/d ln V was on average 1.0 eV from the measured one and its dE/dP 7 meV per GPa, though a soft crystal's error per GPa can be many times that."}, "notes": ["The slopes leave out spin–orbit coupling, which can change them.", "The remaining notes are on the crystal's structure and ground state.", "In a wide-gap oxide of Ti, V, Nb, Ta, Mo or W, the gap in r²SCAN is typically 0 to 15% below the measured edge of absorption, by our tests."], "values": {"gap_slope_with_pressure_meV_per_GPa": 12.6, "gap_slope_with_log_volume_eV": -1.48, "least_direct_gap_slope_with_log_volume_eV": -1.83, "hydrostatic_bulk_modulus_GPa": 117}, "structure": {"cell": {"a": 5.821, "b": 6.07, "c": 10.18, "beta": 124.89}, "sites": [["Sr", "2a", 0, 0, 0], ["Sr", "4e", 0.2314, 0.0519, 0.7454], ["W", "2d", 0.5, 0, 0.5], ["O", "4e", 0.1858, 0.1731, 0.4552], ["O", "4e", 0.2697, 0.7371, 0.4355], ["O", "4e", 0.385, 0.0467, 0.2828]], "relaxed_in": "r²SCAN", "starting_structure": "a calculated one from the Materials Project"}, "ground_state": {"method": "r²SCAN", "program": "dft", "energy_above_hull_meV_per_atom": 6, "band_gap_eV": 3.51, "band_gap_with_spin_orbit_eV": 3.46, "magnetic_order": "none"}, "notes_on_the_results": {"notes": ["With 2% less and more volume (steps of 0.02 in ln V), and the shape and atoms relaxed, the pressure changes by +2.46 and −2.24 GPa, which is a bulk modulus of 117 GPa. Each 1% of volume changes a by 0.32%, b by 0.30% and c by 0.39%, and the angles too.", "The r²SCAN gap changes by +29 meV when squeezed and by −30 meV when stretched, so dE/d ln V is −1.48 eV and dE/dP is 12.6 meV per GPa.", "The least direct gap changes by +37 meV when squeezed and by −37 meV when stretched, so its dE/d ln V is −1.83 eV and its dE/dP is 15.6 meV per GPa.", "The remaining notes are on the crystal's structure and ground state.", "The crystal lies 6 meV per atom above another structure of this formula, one from the Materials Project in space group P1."]}, "run_times": {"this_property": ["r²SCAN relaxation in a fixed cell, 7 runs (20 atoms, 140 k-points): from 13 s (1 step) to 28 s (4 steps) on 16 vCPUs (AMD EPYC), summing to 2.2 min.", "r²SCAN single point with band energies, 3 runs (20 atoms, 36 k-points, bands at 59 k-points): 10 to 16 s each on 16 vCPUs (AMD EPYC), summing to 37 s.", "Together these used 46 vCPU-minutes."]}}